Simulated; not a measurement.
{"formula": "SrCeTi2O6", "space_group": "I-42m", "property": "electric field gradients and quadrupole couplings", "method": {"name": "r²SCAN+U (U = 1 eV on Ce and 1.4 eV on Ti)", "program": "dft", "known_error": "In our tests on 74 crystals, none a known magnet or with a U, 83 quadrupole couplings lay typically 10% from the measured ones, but small ones can be far off, and in four salts with nearly degenerate d orbitals Fe's Mössbauer splittings were mostly 1.6 to 3 times too large."}, "notes": ["The gradients are for atoms at rest. Vzz is the tensor's principal value of largest size. A coupling is the size of eQVzz/h, for the isotope's tabulated quadrupole moment Q (Stone, IAEA, INDC(NDS)-0833, 2021). A site's number counts its element's sites in the structure's order.", "Spin–orbit coupling is left out, which can move the gradients at and beside Ce. In our tests it moved some heavy elements' by next to nothing, and Bi's in Bi₂Se₃ by over half.", "The gradients are those of the magnetic state, whose order, uneven filling of the orbitals or slight distortion can give a site a gradient or an asymmetry that the structure's symmetry forbids. Where it makes a site's atoms differ, the largest is given. An NQR line leaves out the hyperfine field of that order, which would split it.", "The remaining notes are on the crystal's structure and ground state.", "r²SCAN+U can choose the wrong magnetic order, or give one to a crystal that really has none."], "caution": "Some of these results are doubtful; see the notes after them.", "values": {"sites": {"Sr": {"Vzz_1e21_V_per_m2": -4.98, "asymmetry": 0.0, "isotope": "87Sr", "quadrupole_coupling_size_MHz": 36.7, "highest_NQR_line_MHz": 6.12}, "Ce": {"Vzz_1e21_V_per_m2": null}, "Ti": {"Vzz_1e21_V_per_m2": -0.66, "asymmetry": 0.0, "Vzz_axis": "along c (towards a neighbouring O)", "isotope": "49Ti", "quadrupole_coupling_size_MHz": 3.95, "highest_NQR_line_MHz": 0.847}, "O1": {"Vzz_1e21_V_per_m2": 1.3, "asymmetry": 0.94, "isotope": "17O", "quadrupole_coupling_size_MHz": 0.807, "highest_NQR_line_MHz": 0.216}, "O2": {"Vzz_1e21_V_per_m2": -1.49, "asymmetry": 0.27, "isotope": "17O", "quadrupole_coupling_size_MHz": 0.925, "highest_NQR_line_MHz": 0.274}}}, "structure": {"cell": {"a": 5.507, "c": 7.944}, "sites": [["Sr", "2a", 0, 0, 0], ["Ce", "2b", 0, 0, 0.5], ["Ti", "4d", 0, 0.5, 0.25], ["O", "4c", 0, 0.5, 0], ["O", "8i", 0.2024, 0.2024, 0.2573]], "relaxed_in": "r²SCAN+U (U = 1 eV on Ce and 1.4 eV on Ti)", "starting_structure": "a calculated one, made by putting other elements into a structure from the Materials Project or the Crystallography Open Database and relaxing it with the learned potential PET-OMat"}, "ground_state": {"method": "r²SCAN+U", "program": "dft", "energy_above_hull_meV_per_atom": 19, "magnetic_order": "ferrimagnetic"}, "notes_on_the_results": {"notes": ["In 10²¹ V/m², Vzz comes out as −14.0 (asymmetry 0.00) at Ce. That isn't given as a value, since the f shell may be partly filled, and this calculation can't be relied on for which of its orbitals are filled.", "At Ti, a coarser mesh of k-points changes the gradient by 5%.", "At Sr, O1 and O2, a coarser mesh of k-points may change the gradient by up to a quarter, or by 0.04 × 10²¹ V/m² where it is small.", "Where the asymmetry is near 1, Vzz's sign and axis say little.", "The remaining notes are on the crystal's structure and ground state.", "Another structure of this formula, one built by analogy with a form of CaPrTi₂O₆, in space group Pc, lies 14 meV per atom below the crystal.", "The Ti ions lie on a symmetry axis and, by a rough count from the net moment, may have their d level partly filled, and no run started from a Jahn–Teller distortion that alternates from ion to ion. So r²SCAN+U could have missed a gap that needs such a distortion, or an order of the orbitals or charges.", "The electrons with a U may settle in several states, and this is the lowest that a search found in this cell.", "The crystal comes out as a metal with its U, which suits insulators: a U favours moments, and an order of charges or orbitals that would open a gap can be missed."]}, "run_times": {"this_property": ["r²SCAN+U single point with electric field gradients, 2 runs (10 atoms, spin-polarised): 60 s (12×12×12 k-mesh) and 85 s (15×15×15 k-mesh) on 16 vCPUs (Intel Xeon)."]}}